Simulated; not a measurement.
{"formula": "BaMg3", "space_group": "Fm-3m", "property": "Bader charges", "method": {"name": "r²SCAN, with Bader's analysis of the density", "program": "our DFT code", "known_error": "In our tests on over 100 crystals, our DFT code's and VASP's mean charges of an element differed by 0.01 e in the median, and by about 0.3 e at most, in perchlorates, where our DFT code's match a calculation with all the electrons."}, "notes": ["Sites are numbered by element in the order of the structure's list, and are given only where an element's atoms differ by 0.05 e or more.", "A Bader charge is not an oxidation state: in a salt it's usually smaller, and in an alloy it also counts how the atoms share the space.", "Our own script averages the atoms' charges, and gives any maximum of the density on a bond between two like atoms of a non-metal or metalloid to those atoms.", "Electrons between the atoms, as in an electride, count as an atom's unless the density has a maximum there."], "structure": {"cell": {"a": 7.871}, "sites": [["Ba", "4a", 0, 0, 0], ["Mg", "4b", 0.5, 0.5, 0.5], ["Mg", "8c", 0.25, 0.25, 0.25]], "relaxed_in": "r²SCAN", "starting_structure": "a calculated one from the Alexandria database"}, "values": {"mean_charges_e": {"Ba": 0.76, "Mg": -0.25}, "charges_of_unlike_sites_e": {"Mg1": 0.17, "Mg2": -0.46}, "mean_basin_volumes_Å3": {"Ba": 31.7, "Mg": 30.1}}, "ground_state": {"method": "r²SCAN", "program": "our DFT code", "energy_above_hull_meV_per_atom": 82, "magnetic_order": "none"}, "notes_on_the_results": {"notes": ["The remaining notes are on the crystal's structure and ground state.", "Another structure of this formula, one from Alexandria in space group Cmcm, lies 10 meV per atom below the crystal."]}, "run_times": {"this_property": ["Our DFT code, r²SCAN single point with Bader charges (4 atoms, 12×12×12 k-mesh): 9 s on 4 vCPUs (AMD EPYC)."]}}